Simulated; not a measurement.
{"formula": "Ba2SeICl", "space_group": "P3m1", "property": "spin–orbit splittings at the band edges", "method": {"name": "r²SCAN with spin–orbit coupling", "program": "dft", "known_error": "In our tests on 11 semiconductors with no atom heavier than tellurium, r²SCAN's split-off energies were typically 5% under the measured ones (in Carrier and Wei, arXiv:cond-mat/0403409), while its gaps are usually too narrow, and its spin splittings have had only one test against measurement (Sakano et al., arXiv:1205.3005)."}, "notes": ["The bands, and so the gap, were made self-consistent with spin–orbit coupling, with no atom moved.", "Coordinates of k are in the reciprocal axes of the conventional cell.", "The remaining notes are on the crystal's structure and ground state.", "The gap in r²SCAN+rVV10 is typically 20 to 30% too narrow, by our tests."], "values": {"r²SCAN_gap_without_the_coupling_eV": 3.52, "r²SCAN_gap_with_the_coupling_eV": 3.46, "valence_top_at": "near k = (0.42, 0.12, 0.17)", "conduction_bottom_at": "Γ", "valence_spin_splitting_meV": 57, "valence_spin_splitting_coefficient_α_eV_Å": 0.32, "conduction_spin_splitting_meV": 0, "conduction_spin_splitting_coefficient_α_eV_Å": 0.05}, "structure": {"cell": {"a": 5.272, "c": 8.117}, "sites": [["Ba", "1a", 0, 0, 0], ["Ba", "1b", "1/3", "2/3", 0.4661], ["Se", "1a", 0, 0, 0.3782], ["I", "1c", "2/3", "1/3", 0.7517], ["Cl", "1b", "1/3", "2/3", 0.069]], "relaxed_in": "r²SCAN+rVV10", "starting_structure": "a calculated one from the Alexandria database"}, "ground_state": {"method": "r²SCAN+rVV10", "program": "dft", "energy_above_hull_meV_per_atom": 127, "magnetic_order": "none"}, "notes_on_the_results": {"notes": ["Without the coupling, neither edge is a threefold level that lies clear of the other bands, so no split-off energy is given.", "Spins at the valence edge: the band's two branches lie 57 meV apart. The edge lies 0.199 Å⁻¹ from M, where time reversal makes them meet, and 27 meV higher than the band there. Near M they part by 2αk, with a linear coefficient α of 0.32 eV Å along [0 1 0] and next to nothing across it. The edge's offset is partly in a direction with less splitting, and parts the levels only as 0.149 Å⁻¹ would at the largest α. The spins keep mostly to one axis, roughly along [3 1 1]. Their component along it makes up 100% of their squared length, with each direction of k weighted by its splitting squared. The points that are equivalent to it, or nearly, have other axes, and over them all the share is 45%. Rashba's pattern makes up 53% of the spins' squared length, with the same weights.", "Spins at the conduction edge: the band's two branches lie within 1 meV of each other. Near Γ they part by 2αk, with a linear coefficient α of 0.05 eV Å across [0 0 1] and next to nothing along it. The spins circle round the point at right angles to k, in Rashba's pattern. Their component along any one axis makes up at most 50% of their squared length, with each direction of k weighted by its splitting squared. Rashba's pattern makes up 100% of the spins' squared length, with the same weights."]}, "run_times": {"this_property": ["r²SCAN single point, 2 runs (5 atoms): 7 s (75 k-points) and 9 s (240 k-points) on 4 vCPUs (Intel Xeon).", "r²SCAN single point with band energies, 2 runs (5 atoms, 75 k-points): 9 s (bands at 25 k-points) and 15 s (bands at 63 k-points) on 4 vCPUs (Intel Xeon).", "r²SCAN+SOC single point with band energies (5 atoms, 75 k-points, with a search for the band edges over many further k-points): 36 s on 16 vCPUs (Intel Xeon).", "Together these used 12 vCPU-minutes."]}}